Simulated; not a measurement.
{"formula": "YOCl", "space_group": "R-3m", "property": "orbital make-up of the electronic states", "method": {"name": "r²SCAN+rVV10, with Löwdin's projections of the states", "program": "our DFT code", "known_error": "In our tests on 61 crystals, our DFT code and VASP agreed within 0.05 eV on a centre and 1 point on a share nine times in ten, but another choice of orbitals often changes a share by 10 to 60% of itself, and typically moves a centre by 0.1 eV, or by 0.3 for an early metal's d and 0.7 for a metal's p."}, "notes": ["Our DFT code projects the states on free atoms' orbitals, made orthogonal by Löwdin's method, and our own script averages over energy, so counts and shares are approximate.", "A shell's centre is the mean energy of the middle 80% of its filled states, over all its element's atoms, and its marks are the means around their 10% and 90% points. Its count includes its share of the bonds, so a formally empty shell has one too.", "What a shell has below the lowest energy that is counted, as in the 2s bands of N, O and F, is left out, so its count can be short.", "Energies are from the valence-band top, and states are counted down to −12 eV. A shell may have gaps between its marks, so its centre is a mean and needn't be a level. Weight in a distant band can pull a mark far out, and the centre too.", "The shares of the highest filled and the lowest empty state are means over any states that are degenerate with them. Those within 0.3 eV can differ, since a flatter band nearby can outweigh that state.", "The rest of the states lies in shells that aren't named, such as most elements' outer s, or in no orbital, as between the atoms. Most metals' empty p shells aren't projected on, so their neighbours' counts and shares take in part of that weight.", "The d shell of Y is wide enough to take in part of the neighbours' states, so its weight in the filled states can be too high.", "The remaining notes are on the crystal's structure and ground state.", "The gap in r²SCAN+rVV10 is typically 20 to 30% too narrow, by our tests."], "values": {"filled_shells": {"Y 4d": {"electrons_per_atom": 1.2, "centre_eV": -2.15, "lower_mark_eV": -3.0, "upper_mark_eV": -0.9}, "O 2p": {"electrons_per_atom": 4.9, "centre_eV": -1.64, "lower_mark_eV": -2.8, "upper_mark_eV": -0.5}, "Cl 3p": {"electrons_per_atom": 5.4, "centre_eV": -1.47, "lower_mark_eV": -2.6, "upper_mark_eV": -0.6}}, "shares_within_0.3_eV_of_the_valence_band_top_percent": {"O 2p": 59, "Cl 3p": 37, "Y 4d": 2, "the rest": 2}, "shares_within_0.3_eV_of_the_conduction_band_bottom_percent": {"Y 4d": 82, "O 2p": 11, "Cl 3p": 4, "the rest": 3}, "shares_of_the_highest_filled_state_percent": {"O 2p": 62, "Cl 3p": 35, "Y 4d": 2, "the rest": 2}, "shares_of_the_lowest_empty_state_percent": {"Y 4d": 84, "O 2p": 10, "Cl 3p": 4, "the rest": 2}}, "structure": {"cell": {"a": 3.782, "c": 27.903}, "sites": [["Y", "6c", 0, 0, 0.2178], ["O", "6c", 0, 0, 0.1364], ["Cl", "6c", 0, 0, 0.387]], "relaxed_in": "r²SCAN+rVV10", "starting_structure": "a calculated one from the Materials Project"}, "ground_state": {"method": "r²SCAN+rVV10", "program": "our DFT code", "energy_above_hull_meV_per_atom": 0, "magnetic_order": "none"}, "run_times": {"this_property": ["Our DFT code, r²SCAN+rVV10 single point with density of states (6 atoms, 8×8×8 k-mesh, 17×17×17 k-mesh for the density of states): 10 s on 16 vCPUs (AMD EPYC)."]}}